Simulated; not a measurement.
{"material": "amorphous Al₂O₃", "defect": "Al vacancy", "method": "These results are calculated by density functional theory, in the hybrid HSE06 unless a key names another functional. The film is modelled by 6 periodic cells, with no surface, which were chosen from 8 for a low energy and a wide gap. First the learned potential PET-MAD-S 1.6 quenched them from the melt at about 60 K/ps, with springs to keep hot anions from pairing. r²SCAN then aged each by keeping whichever of over 100 local disturbances lowered it, and r²SCAN+rVV10 relaxed it to zero stress. Plain r²SCAN then relaxed its atoms once more. Each site is a random Al atom of a cell. The film only relaxes about the defect, and isn't melted or annealed with it. The search can move the defect by a bond or more, and to another place at each charge. Our plane-wave PAW DFT code relaxed each charge at fixed volume and spin, first in r²SCAN (500 eV) from distorted starts and from the neighbouring charges' structures, and then in HSE06 (450 eV) from the best of those, at the k-point (¼, ¼, ¼), with Γ too for the band edges. Spin–orbit coupling and zero-point motion are left out. Charged cells have Kumagai and Oba's correction, and vertical levels that of Gake et al., both in our own code, with the film's dielectric constants from perturbation theory in r²SCAN, at Γ in one to three of its cells.", "known_error": "In our tests, mostly on vacancies, H and main-group guests in oxides and nitrides, a site's thermodynamic level in HSE06 moved by 0.05 eV in VASP at the same structures (root mean square), by 0.2 in a cell four times as large, and by 0.2 with 60% more starts, which moved a mean of six sites by 0.1. Most hardly moved, and a few by 1 eV or more. Those starts moved HSE06's vertical levels by 0.4 eV, and formation energies in both HSE06 and r²SCAN by 0.2, apart from two sites in Si₃N₄. Where we compared them, HSE06's gaps of such cells lay from about 1.5 eV under measured ones (SiO₂ and AlN) to about 1 over (Nb₂O₅), so whether a level near an edge is in a real film's gap isn't settled.", "check_against_measurements": "In HSE06, eleven vertical levels in amorphous oxides were 0.9 eV from measured absorption, photoemission and detrapping energies (root mean square), which misses our bar of 0.6, though an absorption also has the attraction that these leave out. The error in a change was 1.2 eV, against 2.1 for predicting none. HSE06's thermodynamic levels in two silicate glasses failed against redox potentials in melts: under 80% of pairs were in order, and changes were worse than predicting none. A melt compensates each charge and these cells don't, and the errors follow the defect's charge, by about 1 eV for each unit.", "definitions": "A level is the Fermi level at which two relaxed charges are equal in energy, whatever barrier lies between them. A vertical level keeps the atoms of its first charge, and has no attraction between electron and hole. Each method's edges are its own highest filled and lowest empty levels of the same cell with nothing added. They can be tail states, and they and the film's own traps can lie on the miscoordinated atoms that a fast quench leaves. U is the level at which a charge gains an electron less that at which it loses one. It is given only at sites where every carrier is on or beside the defect, so its mean needn't be the difference of the mean levels. A carrier counts as spread if under about half of it lies in a sphere of 15 atoms' volume. So small a cell can't hold a shallow, hydrogen-like state. A state with no unpaired electron is spin-restricted. Each method has its own state of each charge, which is the lowest that it found, except that one with a spread carrier has to be 0.7 eV lower to count, and one with a carrier trapped elsewhere 0.5 eV. Charges that weren't tried can be lower, as the film itself can trap further carriers. A bond is any contact within 0.45 Å of the covalent radii's sum that no third atom bridges at over 80°. Formation energies have the Fermi level at the method's own valence edge, and exchange atoms with fcc Al. They leave out what the glass itself gained, where undoing the defect shows a gain. An atom's spin or share is that in its Voronoi cell.", "charges_tried": ["−1", "−2", "−3"], "site": "1 of 6", "place_angstrom": [2.34, 6.33, 3.1], "bonds_of_the_Al_that_was_there_in_r2scan": "O at 1.82, O at 1.89, O at 1.94, O at 1.99, O at 2.00, O at 2.22 Å", "the_host_cells_atoms_by_number_of_bonds_in_r2scan": {"Al": {"4": 16, "5": 25, "6": 3}, "O": {"3": 57, "4": 9}}, "structure_before_relaxing_made_from_the_r2scan_host": {"lattice_angstrom": [[10.449, 0.259, -0.019], [0.262, 10.756, 0.165], [-0.018, 0.166, 10.526]], "positions_angstrom": {"Al1": [6.58, 10.98, 6.12], "Al2": [1.52, 3.31, 2.31], "Al3": [10.37, 10.93, 10.51], "Al4": [8.77, 9.14, 6.63], "Al5": [0.96, 8.06, 4.69], "Al6": [7.98, 6.15, 5.68], "Al7": [7.41, 5.79, 0.95], "Al8": [1.61, 1.05, 4.25], "Al9": [8.69, 9.91, 3.99], "Al10": [6.87, 8.11, 9.58], "Al11": [3.22, 6.97, 6.41], "Al12": [0.59, 3.12, 9.96], "Al13": [7.49, 10.69, 8.89], "Al14": [1.97, 8.17, 0.34], "Al15": [7.81, 3.78, 6.49], "Al16": [9.69, 1.61, 2.25], "Al17": [3.84, 7.44, 8.91], "Al18": [6.01, 8.2, 6.85], "Al19": [8.77, 5.45, 8.91], "Al20": [4.64, 2.1, 4.0], "Al21": [2.36, 0.94, 8.54], "Al22": [9.95, 7.95, 9.27], "Al23": [9.3, 7.01, 3.03], "Al24": [0.28, 5.63, 0.72], "Al25": [6.92, 1.86, 1.5], "Al26": [3.53, 3.02, 10.41], "Al27": [8.29, 2.46, 8.82], "Al28": [2.07, 0.73, 1.0], "Al29": [0.48, 2.52, 6.94], "Al30": [1.43, 8.69, 7.69], "Al31": [4.79, 7.46, 1.51], "Al32": [3.37, 9.71, 3.6], "Al33": [5.03, 2.28, 7.23], "Al34": [3.55, 10.23, 6.75], "Al35": [7.92, 4.07, 3.42], "Al36": [2.69, 4.0, 5.0], "Al37": [4.94, 5.2, 5.42], "Al38": [5.03, 4.35, 2.28], "Al39": [3.0, 4.25, 7.91], "Al40": [9.11, 1.53, 5.36], "Al41": [6.05, 3.78, 9.64], "Al42": [5.94, 10.16, 3.1], "Al43": [8.3, 9.64, 1.15], "O44": [1.94, 4.58, 3.37], "O45": [7.37, 9.26, 7.85], "O46": [2.87, 2.28, 4.47], "O47": [5.61, 1.81, 5.51], "O48": [8.24, 3.07, 4.85], "O49": [7.26, 5.09, 9.97], "O50": [0.45, 1.38, 5.6], "O51": [5.01, 6.96, 5.99], "O52": [10.07, 8.86, 7.75], "O53": [2.48, 8.13, 3.67], "O54": [6.75, 4.95, 2.36], "O55": [8.8, 0.74, 9.12], "O56": [8.7, 5.3, 7.07], "O57": [3.09, 5.77, 5.11], "O58": [8.58, 5.74, 4.06], "O59": [0.42, 1.44, 0.49], "O60": [3.13, 1.2, 10.1], "O61": [4.38, 0.35, 3.52], "O62": [6.9, 3.4, 7.97], "O63": [2.2, 10.81, 2.81], "O64": [1.96, 10.34, 7.85], "O65": [0.55, 2.14, 3.14], "O66": [9.4, 3.76, 9.33], "O67": [7.03, 10.84, 1.94], "O68": [7.63, 7.79, 6.01], "O69": [8.44, 10.92, 6.26], "O70": [6.68, 4.94, 5.61], "O71": [0.93, 1.95, 8.52], "O72": [2.21, 3.86, 9.5], "O73": [0.57, 3.97, 1.0], "O74": [9.1, 6.2, 1.45], "O75": [1.55, 7.63, 6.25], "O76": [3.39, 8.48, 7.52], "O77": [3.28, 6.01, 8.01], "O78": [5.64, 2.51, 2.51], "O79": [9.16, 0.23, 1.28], "O80": [1.66, 3.81, 6.61], "O81": [7.11, 9.7, 10.31], "O82": [8.29, 7.22, 9.16], "O83": [4.59, 4.06, 4.02], "O84": [6.38, 7.2, 0.72], "O85": [4.09, 6.06, 2.31], "O86": [1.51, 6.75, 1.33], "O87": [4.86, 3.98, 0.5], "O88": [5.26, 9.76, 6.36], "O89": [4.51, 3.19, 8.81], "O90": [9.11, 2.58, 7.05], "O91": [0.46, 6.75, 3.66], "O92": [5.56, 7.6, 8.55], "O93": [9.7, 9.16, 10.57], "O94": [8.35, 2.8, 2.16], "O95": [4.81, 8.87, 2.59], "O96": [3.57, 1.15, 7.28], "O97": [8.56, 8.64, 2.68], "O98": [4.19, 3.9, 6.51], "O99": [6.98, 2.36, 10.28], "O100": [3.71, 7.99, 10.61], "O101": [1.62, 10.07, 10.91], "O102": [6.21, 0.95, 7.76], "O103": [2.65, 10.26, 5.2], "O104": [9.19, 0.72, 3.74], "O105": [2.79, 2.45, 1.48], "O106": [7.01, 10.05, 4.48], "O107": [9.82, 9.03, 5.05], "O108": [10.35, 6.18, 9.54], "O109": [1.44, 7.9, 9.27]}}, "gap_in_hse06_ev": 5.67, "gap_in_r2scan_ev": 4.57, "levels": [{"charges": "−1/−2", "above_valence_edge_in_hse06_ev": 2.12, "below_conduction_edge_in_hse06_ev": 3.55, "above_valence_edge_in_r2scan_ev": 1.3}, {"charges": "−2/−3", "above_valence_edge_in_hse06_ev": 2.73, "below_conduction_edge_in_hse06_ev": 2.94, "above_valence_edge_in_r2scan_ev": 2.01}], "vertical_levels": [{"from_charge": "−2", "to_charge": "−1", "above_valence_edge_in_hse06_ev": 0.79, "below_conduction_edge_in_hse06_ev": 4.88}, {"from_charge": "−2", "to_charge": "−3", "above_valence_edge_in_hse06_ev": 4.46, "below_conduction_edge_in_hse06_ev": 1.21}, {"from_charge": "−3", "to_charge": "−2", "above_valence_edge_in_hse06_ev": 1.36, "below_conduction_edge_in_hse06_ev": 4.31}], "u_by_charge_in_hse06_ev": {"−2": 0.61}, "states_in_hse06": [{"charge": "−1", "unpaired_electrons": 0, "carriers": "on or beside the defect", "lowest_of_the_charges_tried_at_fermi_levels": "below 2.12 eV", "formation_energy_in_r2scan_ev": 13.26, "correction_included_in_hse06_ev": 0.46, "new_bonds_between_anions": ["O44–O91 at 1.43 Å"], "other_minima": [{"uncorrected_energy_over_this_in_hse06_ev": 0.17, "unpaired_electrons": 2}, {"uncorrected_energy_over_this_in_hse06_ev": 1.81, "unpaired_electrons": 0}], "unpaired_electrons_tried_in_either_method": [0, 2], "starts": {"HSE06": 4, "r²SCAN": 22}, "largest_force_ev_per_angstrom": 0.036, "relaxed_positions_of_atoms_that_moved_over_0.15_angstrom": {"Al2": [1.44, 3.39, 2.43], "Al4": [8.6, 9.09, 6.84], "Al5": [1.34, 7.46, 4.38], "Al9": [8.82, 9.69, 3.83], "Al21": [2.32, 0.82, 8.65], "Al36": [2.59, 3.98, 5.22], "O44": [1.32, 4.56, 3.81], "O46": [2.79, 2.4, 4.39], "O52": [10.08, 8.74, 7.58], "O53": [2.57, 8.24, 3.53], "O54": [6.86, 4.83, 2.34], "O57": [3.1, 5.65, 5.26], "O75": [1.61, 7.58, 6.11], "O80": [1.64, 3.74, 6.77], "O85": [4.41, 5.94, 2.17], "O86": [0.96, 7.17, 1.27], "O91": [0.78, 5.87, 3.65], "O93": [9.59, 9.27, 10.36], "O97": [8.33, 8.57, 2.49], "O101": [1.6, 10.2, 10.76], "O103": [2.75, 10.39, 5.18], "O104": [9.34, 0.51, 3.81], "O105": [2.71, 2.57, 1.53], "O107": [10.02, 8.3, 4.21]}}, {"charge": "−2", "unpaired_electrons": 1, "carriers": "on or beside the defect", "lowest_of_the_charges_tried_at_fermi_levels": "above 2.12 eV and below 2.73 eV", "formation_energy_in_r2scan_ev": 14.56, "correction_included_in_hse06_ev": 1.27, "atoms_with_most_spin": [{"atom": "O44", "spin": 0.83, "from_where_the_vacancy_was_made_angstrom": 2.4, "bonds": "Al at 1.79, Al at 1.87 Å"}], "other_minima": [{"uncorrected_energy_over_this_in_hse06_ev": 0.4, "unpaired_electrons": 1}], "unpaired_electrons_tried_in_either_method": [1], "starts": {"HSE06": 4, "r²SCAN": 13}, "largest_force_ev_per_angstrom": 0.023, "relaxed_positions_of_atoms_that_moved_over_0.15_angstrom": {"Al2": [1.52, 3.4, 2.45], "Al5": [0.88, 7.85, 4.59], "Al11": [3.17, 7.25, 5.72], "Al12": [0.61, 3.16, 10.11], "Al14": [2.0, 8.25, 0.16], "Al17": [3.84, 7.4, 8.75], "Al18": [5.96, 8.17, 6.71], "Al21": [2.32, 0.73, 8.77], "Al23": [9.13, 7.01, 2.99], "Al24": [0.28, 5.79, 0.8], "Al29": [0.47, 2.36, 7.13], "Al30": [1.41, 8.58, 7.54], "Al36": [2.6, 3.88, 5.36], "Al39": [3.08, 4.19, 8.08], "O44": [1.39, 4.29, 3.99], "O51": [5.0, 7.0, 5.73], "O53": [2.65, 8.18, 4.2], "O54": [6.86, 4.87, 2.26], "O57": [3.08, 5.56, 5.33], "O59": [0.42, 1.51, 0.66], "O60": [3.19, 1.17, 10.27], "O70": [6.62, 4.93, 5.78], "O71": [0.88, 1.76, 8.72], "O72": [2.23, 3.73, 9.63], "O73": [0.64, 4.12, 1.13], "O75": [1.38, 7.43, 6.2], "O76": [3.34, 8.36, 7.26], "O77": [3.5, 5.81, 8.34], "O78": [5.77, 2.48, 2.6], "O80": [1.66, 3.65, 6.9], "O85": [4.41, 5.97, 2.07], "O86": [1.31, 7.09, 1.16], "O87": [4.95, 3.8, 0.55], "O91": [0.27, 6.73, 3.51], "O92": [5.56, 7.68, 8.4], "O96": [3.56, 1.04, 7.49], "O98": [4.16, 3.75, 6.57], "O100": [3.74, 8.1, 10.45], "O101": [1.64, 10.2, 10.7], "O103": [2.73, 10.45, 5.26], "O105": [2.79, 2.51, 1.62]}}, {"charge": "−3", "unpaired_electrons": 0, "lowest_of_the_charges_tried_at_fermi_levels": "above 2.73 eV", "formation_energy_in_r2scan_ev": 16.58, "correction_included_in_hse06_ev": 2.62, "unpaired_electrons_tried_in_either_method": [0], "starts": {"HSE06": 2, "r²SCAN": 8}, "largest_force_ev_per_angstrom": 0.016, "relaxed_positions_of_atoms_that_moved_over_0.15_angstrom": {"Al2": [1.46, 3.39, 2.45], "Al5": [0.9, 7.94, 4.6], "Al11": [3.19, 7.25, 5.73], "Al14": [2.01, 8.2, 0.18], "Al17": [3.86, 7.39, 8.76], "Al18": [5.98, 8.17, 6.7], "Al21": [2.34, 0.79, 8.7], "Al23": [9.12, 7.03, 2.95], "Al29": [0.47, 2.4, 7.06], "Al30": [1.42, 8.59, 7.55], "Al36": [2.36, 4.02, 5.11], "Al37": [4.86, 5.1, 5.54], "O44": [1.41, 4.44, 3.75], "O51": [5.02, 7.0, 5.74], "O53": [2.69, 8.18, 4.22], "O54": [6.87, 4.87, 2.27], "O57": [3.11, 5.55, 5.5], "O60": [3.14, 1.14, 10.24], "O70": [6.64, 4.95, 5.77], "O71": [0.88, 1.78, 8.64], "O72": [2.22, 3.7, 9.55], "O75": [1.38, 7.46, 6.19], "O76": [3.34, 8.35, 7.27], "O77": [3.5, 5.8, 8.42], "O80": [1.64, 3.69, 6.79], "O84": [6.42, 7.29, 0.59], "O85": [4.47, 6.01, 2.09], "O86": [1.38, 6.96, 1.11], "O87": [4.93, 3.8, 0.58], "O89": [4.57, 3.01, 8.94], "O91": [0.24, 7.01, 3.4], "O92": [5.58, 7.67, 8.4], "O96": [3.58, 1.05, 7.45], "O97": [8.34, 8.65, 2.63], "O98": [4.29, 3.77, 6.68], "O100": [3.76, 8.11, 10.46], "O103": [2.72, 10.45, 5.26]}}]}